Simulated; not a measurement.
{"formula": "V2W3Cr4", "space_group": "P-3m1", "property": "plasma frequency and Fermi velocity", "method": {"name": "r²SCAN", "program": "The DFT code and BoltzTraP2 26.3.1", "known_error": "In our tests on 28 metals, its plasma frequencies missed the measured ones by 13% in the median and were mostly too high, most of all in the magnets Fe and FeSn, at 1.7 and 2.6 times the measured."}, "notes": ["BoltzTraP2 interpolated the bands from 5102 irreducible k-points. The sums over the Fermi surface are at 300 K, without spin–orbit coupling. The plasma frequency is Drude's, unscreened. All electrons are taken to have one mean free path λ, which isn't calculated. Correlations that make electrons heavier are left out.", "These are the figures of the magnetic order that is given, and can change much with that order.", "The remaining notes are on the crystal's structure and ground state.", "r²SCAN puts the magnetic metals Cr, Fe and Co too low in energy beside many of their compounds, so one that has been made can seem unstable, most of all where that element is among its competing phases.", "r²SCAN can give a metal moments that are too large, or that the real one lacks, and can choose the wrong order."], "structure": {"cell": {"a": 4.234, "c": 7.819}, "sites": [["V", "2d", "1/3", "2/3", 0.2152], ["W", "1a", 0, 0, 0], ["W", "2d", "1/3", "2/3", 0.563], ["Cr", "2c", 0, 0, 0.332], ["Cr", "2d", "1/3", "2/3", 0.8902]], "relaxed_in": "r²SCAN", "starting_structure": "a calculated one from the Alexandria database"}, "values": {"plasma_frequency_eV": 4.18, "rms_fermi_velocity_1e5_m_per_s": 4.37, "resistivity_times_mean_free_path_1e-16_ohm_m2": 14.3, "lowest_plasma_frequency_eV": 3.55, "highest_plasma_frequency_eV": 4.46, "resistivity_times_mean_free_path_along_best_axis_1e-16_ohm_m2": 12.7, "resistivity_times_mean_free_path_along_worst_axis_1e-16_ohm_m2": 18.9}, "ground_state": {"method": "r²SCAN", "program": "dft", "energy_above_hull_meV_per_atom": 119, "magnetic_order": "antiferromagnetic"}, "notes_on_the_results": {"notes": ["The plasma frequency is 4.46 eV in the ab plane and 3.55 along c, with a root mean square of 4.18. On their own k-mesh, these sums have 0.47 states per eV and atom at the Fermi level.", "The resistivity times λ is 12.7 × 10⁻¹⁶ Ω m² in the ab plane and 18.9 along c, with a harmonic mean of 14.3."]}, "run_times": {"this_property": ["r²SCAN single point with band energies, 28 runs (18 atoms, 450 k-points, spin-polarised): from 35 s (bands at 42 k-points) to 2.0 min (bands at 400 k-points) on 16 vCPUs (AMD EPYC), summing to 42 min.", "BoltzTraP2, band interpolation and Boltzmann transport, 5 runs (18 atoms): from 5 s (16 bands, 42 irreducible k-points) to 32 s (18 bands, 2,002 irreducible k-points) on 4 vCPUs (AMD EPYC), summing to 60 s.", "BoltzTraP2, band interpolation and Boltzmann transport (18 atoms, 18 bands, 5,102 irreducible k-points): 1.9 min on 32 vCPUs (Intel Xeon).", "Together these used 12 vCPU-hours."]}}